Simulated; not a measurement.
{"formula": "BaAl4Se7", "space_group": "Pc", "property": "the gap and the moments in a hybrid functional", "method": {"name": "a hybrid functional, starting from the crystal as relaxed in r²SCAN+rVV10", "program": "dft", "settings": {"hybrid": "B3LYP"}, "run_in": "B3LYP", "as_run": ["The DFT code calculated the crystal as relaxed in r²SCAN+rVV10, with no atom moved, in B3LYP, which has 20% exact exchange at every range, with parameters fitted to molecules."], "in_general": "Bands and any moments are made self-consistent in the hybrid from the ground state's magnetic order, with atoms held and without spin–orbit coupling. The less a crystal screens, the more exact exchange it needs. In our tests against 125 nonmagnetic solids' measured gaps, HSE06 was mostly nearer where PBE0 gave under 5 eV, which averaged 0.5 too wide. PBE0 was nearer above. Beyond 6.5 eV both fell short. The DFT code gives the levels and the moments, and our own scripts find the band edges among them."}, "notes": ["The DFT code calculated the crystal as relaxed in r²SCAN+rVV10, with no atom moved, in B3LYP, which has 20% exact exchange at every range, with parameters fitted to molecules."], "structure": {"cell": {"a": 7.652, "b": 6.523, "c": 14.704, "beta": 121.17}, "sites": [["Ba", "2a", 0, 0.1444, 0], ["Al", "2a", 0.0739, 0.3452, 0.3184], ["Al", "2a", 0.3296, 0.1345, 0.8209], ["Al", "2a", 0.559, 0.338, 0.3051], ["Al", "2a", 0.5652, 0.4882, 0.0445], ["Se", "2a", 0.0025, -0.0003, 0.2673], ["Se", "2a", 0.2393, 0.394, 0.5025], ["Se", "2a", 0.2402, 0.4791, 0.739], ["Se", "2a", 0.4703, 0.0125, 0.2253], ["Se", "2a", 0.5596, 0.1358, 0.0061], ["Se", "2a", 0.7481, 0.4745, 0.7401], ["Se", "2a", 0.7788, 0.3522, 0.4913]], "relaxed_in": "r²SCAN+rVV10", "starting_structure": "a measured one from the Crystallography Open Database"}, "values": {"band_gap_by_B3LYP_in_eV": 3.84}, "notes_on_the_results": {"notes": ["Band gap (B3LYP): 3.84 eV, direct, at the zone-boundary point k = (0, 0.5, 0). r²SCAN+rVV10's own gap is 2.89 eV, and direct. Here k is in the reciprocal axes of the conventional cell."]}, "run_times": {"this_calculation": ["B3LYP single point with band energies (24 atoms, 18 k-points, bands at 7 k-points): 80 s on 32 vCPUs (AMD EPYC)."]}}